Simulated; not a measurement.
{"formula": "V2Ru3Ge2", "space_group": "R3m", "property": "refractive index and optical absorption", "method": {"name": "r²SCAN by independent particles, moved to HSE06's gap, without excitons, local fields, phonons or spin–orbit coupling", "program": "dft"}, "notes": ["The onsets share the error of HSE06's gap. In our tests on 13 compounds of Ru, Rh or Os without moments, to which it gave under 2.3 eV, HSE06's gap was always wider than the measured one, by 0.35 eV on average.", "Coordinates of k are in the reciprocal axes of the conventional cell.", "The remaining notes are on the crystal's structure and ground state.", "In an intermetallic compound, boride, carbide or silicide of a transition metal, the gap in r²SCAN can be too wide as well as too narrow."], "caution": "Some of these results are doubtful; see the notes after them.", "structure": {"cell": {"a": 4.164, "c": 20.219}, "sites": [["V", "3a", 0, 0, 0], ["V", "3a", 0, 0, 0.4894], ["Ru", "3a", 0, 0, 0.1208], ["Ru", "3a", 0, 0, 0.6182], ["Ru", "3a", 0, 0, 0.87], ["Ge", "3a", 0, 0, 0.2539], ["Ge", "3a", 0, 0, 0.7401]], "relaxed_in": "r²SCAN", "starting_structure": "a calculated one from the Open Quantum Materials Database"}, "values": {"refractive_index_at_long_wavelengths": 5.07, "electronic_permittivity": 25.7, "refractive_index_at_589_nm": 6.84, "refractive_index_at_589_nm_by_polarisation": {"across c": 6.97, "along c": 6.56}, "birefringence_at_long_wavelengths": 0.081, "birefringence_at_589_nm": 0.419, "abbe_number": null, "onset_of_direct_absorption_at_1_per_μm_eV": 1.55, "onset_above_band_gap_eV": 0.74, "onset_of_direct_absorption_at_10_per_μm_eV": 1.78, "direct_absorption_at_589_nm_per_μm": 56, "efficiency_of_an_ideal_solar_cell_0.5_μm_thick_by_direct_absorption_percent": 12.6}, "ground_state": {"method": "r²SCAN", "program": "dft", "energy_above_hull_meV_per_atom": 12, "magnetic_order": "none"}, "notes_on_the_results": {"notes": ["The shift to HSE06's gap, of 0.78 eV, is probably set by d or f levels. It would then be false for the other transitions, and this spectrum far from the real one.", "Every transition is moved up by 0.78 eV, which makes the least direct gap 1.52 eV, as in HSE06. The band gap in HSE06 is 0.80 eV, and without phonons nothing is absorbed between the two.", "The transition across r²SCAN's least direct gap, at the zone-boundary point k = (0, 0.5, 1), is weak: its Kane energy 2|p|²/m is 0.02 eV, as a mean over polarisations (0.03 across c and 0.00 along c). The first transition at that point whose mean Kane energy is 1 eV or more lies 1.24 eV higher.", "The polarisations' onsets lie close together: their spread, from where one reaches 1 per μm to where all do, is 0.02 eV.", "Up to 9 eV, the mean ε₂, smoothed by 0.1 eV, has a peak of 39 at 2.7 eV.", "Light of 589 nm lies above the direct gap, so the index there is the real part of a complex one, which we haven't tested and which can change fast with the wavelength. The mean index doesn't rise from 656 nm to 486, where it is 7.09 and 6.00, so it has no Abbe number.", "Sunlight (AM1.5G) offers 54.4 mA/cm² above the band gap of 0.80 eV, of which a film 500 nm thick on a mirror, with no reflection at its front, absorbs 27.4 by direct transitions. With only the radiative loss of a perfect absorber with that gap, a film's efficiency would be 12.6%. With so indirect a gap a real film also absorbs with a phonon's help, as silicon does, and could be far more efficient. That is as uncertain as the absorption near the edge.", "The shift exceeds the gap that it corrects, so the strength of the absorption near the edge is uncertain."], "on_the_method": {"known_error": "In our test on pyrite, in which so large a shift was set by d levels, this method put the edge of absorption over 1 eV too high."}}, "run_times": {"this_property": ["HSE06 single point with band energies, 2 runs (7 atoms, 196 k-points): 34 s (bands at 1 k-point) and 42 s (bands at 7 k-points) on 16 vCPUs (AMD EPYC).", "r²SCAN single point with independent-particle optics, 2 runs (7 atoms, 784 k-points): 44 s (1 k-point for the optics, 35 empty bands) and 5.4 min (48 empty bands, k·p interpolation between the k-points) on 4 vCPUs (AMD EPYC).", "Together these used 45 vCPU-minutes."]}}